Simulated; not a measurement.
{"formula": "Na3PmBi2Te6", "space_group": "C2/m", "property": "relaxed structure and formation energy", "method": {"name": "r²SCAN+rVV10", "program": "Our DFT code, and our DFT code for spin–orbit coupling"}, "notes": ["A learned potential took the relaxation's first steps, and DFT finished it. No distortion of lower symmetry was looked for, except any that an order of spins or orbitals brings, so the crystal may be unstable against one.", "The values with spin–orbit coupling rest on a further run, with no atom moved. All the others leave it out. In our tests on four compounds of Pb, formation energies lay 0.12 eV per atom below measured enthalpies on average without the coupling, and 0.03 below with it.", "The hull is built from a list of measured and predicted phases of these elements, in the same method. Most of those were relaxed by a learned potential and then loosely by DFT, which in a few left the potential's cell as it was.", "The density takes Pm's mass number as 145.", "A label such as Na1 counts that element's sites, in the structure's order.", "The formation energy is relative to bcc Na, double hcp Pm, rhombohedral Bi and trigonal Te.", "Our list of phases has no other structure of this formula, so none was compared.", "Pm is calculated as trivalent, with its 4f electrons held in the core, so their moment and levels are left out. Its PAW file is pslibrary's, regenerated with an added f projector that was set by agreement with VASP.", "Promethium has no stable isotope, so this crystal is radioactive.", "Without spin–orbit coupling, the gap in r²SCAN+rVV10 of a compound of Pb, Bi or Po can be far wider than the real one, as it is in PbTe and Bi₂Te₃.", "With spin–orbit coupling a gap in r²SCAN+rVV10 is usually too narrow, so it needn't be nearer the real one than the gap without."], "structure": {"cell": {"a": 7.758, "b": 13.431, "c": 7.896, "beta": 109.07}, "sites": [["Na", "2a", 0, 0, 0], ["Na", "4g", 0, 0.3305, 0], ["Pm", "2d", 0, 0.5, 0.5], ["Bi", "4h", 0, 0.1665, 0.5], ["Te", "4i", 0.2448, 0, 0.7418], ["Te", "8j", 0.2476, 0.332, 0.7398]], "relaxed_in": "r²SCAN+rVV10", "before_relaxation": {"source": "a calculated one from the Alexandria database", "space_group": "C2/m", "cell": {"a": 7.832, "b": 13.574, "c": 8.037, "beta": 108.95}, "sites": [["Na", "2a", 0, 0, 0], ["Na", "4g", 0, 0.3289, 0], ["Pm", "2d", 0, 0.5, 0.5], ["Bi", "4h", 0, 0.1662, 0.5], ["Te", "4i", 0.2443, 0, 0.7384], ["Te", "8j", 0.246, 0.3323, 0.7358]]}}, "values": {"formation_energy_eV_per_atom": -0.949, "energy_above_hull_meV_per_atom": 6, "band_gap_eV": 2.0, "gap_is_direct": false, "least_direct_gap_eV": 2.17, "density_g_per_cm3": 5.97, "volume_Å3_per_atom": 32.4, "magnetic_order_without_4f_moments": "none", "formation_energy_with_spin_orbit_eV_per_atom": -0.902, "band_gap_with_spin_orbit_eV": 1.23, "least_direct_gap_with_spin_orbit_eV": 1.38, "dimensions_of_bonding": 3, "is_polar": false, "nearest_neighbours_Å": {"Bi–Te": 3.14, "Pm–Te": 3.16, "Na–Te": 3.19}, "neighbours": {"Na1": "6 Te (2 at 3.21 and 4 at 3.24 Å) [NaTe₆ octahedron]", "Na2": "6 Te (2 at 3.19, 2 at 3.24 and 2 at 3.26 Å) [NaTe₆ octahedron, angles 87 to 94°]", "Pm": "6 Te (4 at 3.16 and 2 at 3.17 Å) [PmTe₆ octahedron]", "Bi": "6 Te at 3.14 Å [BiTe₆ octahedron]", "Te1": "2 Bi at 3.14 Å, 1 Pm at 3.17 Å and 3 Na (1 at 3.21 and 2 at 3.26 Å)", "Te2": "2 Bi at 3.14 Å, 1 Pm at 3.16 Å and 3 Na (1 at 3.19 and 2 at 3.24 Å)"}, "lowest_mixture_of_other_formulas": [{"formula": "NaBiTe2", "space_group": "R-3m", "share_of_atoms": 0.667, "formation_energy_eV_per_atom": -0.643, "structure_is_from": "the Materials Project"}, {"formula": "NaPmTe2", "space_group": "R-3m", "share_of_atoms": 0.333, "formation_energy_eV_per_atom": -1.58, "structure_is_by_analogy": true}], "energy_above_that_mixture_meV_per_atom": 6}, "notes_on_the_results": {"notes": ["Through its 6 Te, each Na shares edges with 6 Na, 2 Pm and 4 Bi, and corners with 2 Pm and 4 Bi. Through its 6 Te, Pm shares edges with 6 Na and 6 Bi, and corners with 6 Na. Through its 6 Te, Bi shares edges with 6 Na, 3 Pm and 3 Bi, and corners with 6 Na.", "Formation energies here have false steps from one lanthanide to the next. The energy above the hull mostly cancels these steps. These calculations overstate the lanthanides' contraction. In our r²SCAN tests against measured cells, insulators' volumes were typically 2% too large with Pr or Nd and 1 to 2% too small with Dy to Tm, against 0.5% too large with Y, La or Lu.", "No moments survive from a start with parallel spins.", "The band gap is indirect, from the zone-boundary point k = (0, 1, 0) to a point near k = (0.17, 0.47, −0.16). At their nearest, the two edges' k-points lie 0.30 Å⁻¹ apart. The least direct gap lies at a point near k = (0.13, 0.49, 0.01). Here k is in the reciprocal axes of the conventional cell.", "The earlier builds can't add it with PAW files that hold 4f electrons in the core. The two runs' gaps are 1.23 eV with the coupling and 2.00 eV without it, and the gap that is given adds that change to the ground state's own."], "on_the_method": {"known_error": "On compounds with a large volume per atom in our tests, it missed measured formation enthalpies by 0.06 eV per atom and volumes by 1.7% on average. Its competing phases and elements may have used any of our builds. Put on one zero, their energies agreed within 0.13 meV per atom in nine of ten, but about one magnetic run in fifty ended in another state."}}, "run_times": {"relaxation_and_ground_state": ["The learned potential PET-OMat, first guess at the structure, which DFT may not use (12 atoms): 7 s on 4 vCPUs (AMD EPYC).", "Our DFT code, r²SCAN+rVV10 single point (12 atoms, 3×3×3 k-mesh, spin-polarised): 29 s on 4 vCPUs (Intel Xeon).", "Our DFT code, r²SCAN+rVV10 single point (12 atoms, 96 k-points): 13 s on 16 vCPUs (Intel Xeon).", "Our DFT code, r²SCAN+rVV10 relaxation (12 atoms, 3×3×3 k-mesh, 5 steps): 13 s on 16 vCPUs (Intel Xeon).", "Our DFT code, r²SCAN+rVV10 single point with band energies, 4 runs (12 atoms, 3×3×3 k-mesh): from 9 s (bands at 45 k-points) to 25 s (bands at 81 k-points) on 16 vCPUs (Intel Xeon), summing to 77 s.", "Our DFT code, r²SCAN+rVV10 single point with band energies (12 atoms, 3×3×3 k-mesh, bands at 12 k-points): 56 s on 4 vCPUs (Intel Xeon).", "Our DFT code, r²SCAN+rVV10+SOC single point with band energies (12 atoms, 3×3×3 k-mesh, bands at 12 k-points, with a search for the band edges over many further k-points): 2.2 min on 4 vCPUs (Intel Xeon).", "Together these used 42 vCPU-minutes."]}}